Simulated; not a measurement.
{"formula": "Pd8AgZn2", "space_group": "C2/m", "property": "orbital make-up of the electronic states", "method": {"name": "r²SCAN, with Löwdin's projections of the states", "program": "our DFT code", "known_error": "In our tests on 61 crystals, our DFT code and VASP agreed within 0.05 eV on a centre and 1 point on a share nine times in ten, but another choice of orbitals often changes a share by 10 to 60% of itself, and typically moves a centre by 0.1 eV, or by 0.3 for an early metal's d and 0.7 for a metal's p."}, "notes": ["Our DFT code projects the states on free atoms' orbitals, made orthogonal by Löwdin's method, and our own script averages over energy, so counts and shares are approximate.", "A shell's centre is the mean energy of the middle 80% of its filled states, over all its element's atoms, and its marks are the means around their 10% and 90% points. Its count includes its share of the bonds, so a formally empty shell has one too.", "In our tests against measurement (in arXiv:1505.05245 and arXiv:2007.11150), r²SCAN put the d states of Zn and Cd 1.6 to 3.2 eV too high.", "Energies are from the Fermi level, and states are counted down to −12 eV, or −17 for Zn 3d. A shell may have gaps between its marks, so its centre is a mean and needn't be a level. Weight in a distant band can pull a mark far out, and the centre too.", "Densities of states are of both spins, and are converged to about 5%, except beside narrow peaks and in dips. Those at the Fermi level are averaged over about 0.1 eV, so beside a steep edge they take in its tail.", "The rest of the states lies in shells that aren't named, such as most elements' outer s, or in no orbital, as between the atoms. Most metals' empty p shells aren't projected on, so their neighbours' counts and shares take in part of that weight."], "values": {"filled_shells": {"Pd 4d": {"electrons_per_atom": 9.4, "centre_eV": -2.4, "lower_mark_eV": -4.5, "upper_mark_eV": -0.6}, "Ag 4d": {"electrons_per_atom": 9.8, "centre_eV": -4.26, "lower_mark_eV": -5.1, "upper_mark_eV": -1.9}, "Zn 3d": {"electrons_per_atom": 10.0, "centre_eV": -6.96, "lower_mark_eV": -7.1, "upper_mark_eV": -6.2}}, "states_at_the_fermi_level_per_eV_per_atom": 0.61, "mean_states_per_eV_per_atom_in_ranges_from_the_fermi_level": {"−1.5 to 0 eV": 1.55, "−0.3 to 0 eV": 0.97, "0 to 0.3 eV": 0.43, "0 to 1.5 eV": 0.31}, "shares_at_the_fermi_level_percent": {"Pd 4d": 84, "Ag 4d": 1, "the rest": 15}, "states_at_the_fermi_level_per_eV_per_atom_of_its_element": {"Pd 4d": 0.7, "Ag 4d": 0.089, "Zn 3d": 0.006}}, "structure": {"cell": {"a": 13.774, "b": 3.963, "c": 6.297, "beta": 108.49}, "sites": [["Pd", "4i", 0.0997, 0, 0.466], ["Pd", "4i", 0.1822, 0, 0.9182], ["Pd", "4i", 0.3538, 0, 0.7935], ["Pd", "4i", 0.4531, 0, 0.2734], ["Ag", "2a", 0, 0, 0], ["Zn", "4i", 0.2751, 0, 0.3524]], "relaxed_in": "r²SCAN", "starting_structure": "a calculated one from the Alexandria database"}, "ground_state": {"method": "r²SCAN", "program": "our DFT code", "energy_above_hull_meV_per_atom": 13, "magnetic_order": "none"}, "notes_on_the_results": {"notes": ["Within 1.5 eV of the Fermi level the density of states, per eV and atom and averaged over about 0.1 eV, is highest (1.95) at −1.30 eV. Within 1.5 eV of the Fermi level it is lowest (0.25) at +0.95 eV."]}, "run_times": {"this_property": ["Our DFT code, r²SCAN single point with density of states (11 atoms, 486 k-points, 3,179-point k-mesh for the density of states): 88 s on 16 vCPUs (AMD EPYC)."]}}